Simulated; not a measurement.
{"material": "amorphous Al₄₂Si₃₂Ba₂₆ oxide", "family": "silicate glasses and oxynitrides", "design": {"base": "Al", "second": "Si", "second_percent": 32, "third": "Ba", "third_percent": 26, "fourth": null, "fourth_percent": 0, "nitrogen": 0}, "nominal_atomic_percent": {"Al": 16.6, "Ba": 10.28, "O": 60.47, "Si": 12.65}, "method": "One cell of this glass, which learned potentials quenched from the melt and DFT then relaxed. One cell's values scatter about the glass's. Springs kept the hot anions from pairing. So fast a quench leaves more disorder than a real glass has, and the composition may really crystallise or unmix. VASP then calculated the cells in r²SCAN+rVV10 at one k-point, without spin. A cell counts as relaxed if no force is over 0.15 eV/Å. A learned potential proposes how the ions follow a strain or a field, and directions in which it slides are pinned. That can leave one cell's modulus a fifth too high. The moduli are Voigt's averages, an upper bound. Neighbours are counted within 1.32 times the cation's usual distance to its three nearest anions, and their means are over the cations. The mean bond length averages each kind of bond's median. The formation energy is from the elements' crystals and molecules, whose runs had their own cutoff and k-meshes, with no correction. The electrons' responses are plain r²SCAN's. The spectrum is of independent electrons on a finer mesh, with the empty bands raised by HSE06's shift. Tauc's line is fitted where α is 30,000 to 200,000 per cm, and no gap is given where it ends well below the cells' lowest transitions. The index is at 633 nm, from ε∞ in a finite field, with that spectrum's dispersion.", "check_against_measurements": {"summary": "Against measurements on dense films and bulk glasses of oxides and oxynitrides, this method's mean error, and its root-mean-square error in a change, were: density 1% low and 5% (45 cases); Young's modulus 18% low and 21% (29 cases); index 1% high and 3% (34 cases); dielectric constant κ 3% low and 37% (76 cases); Tauc gap 13% low and 23% (31 cases, and 1 with no value). Over amorphous materials of all sorts, they were 1% high and 2% for 50 bond lengths, and 1% high and 13% for 53 coordination numbers. No formation energy or thermal conductivity was compared.", "properties": {"density": {"bar": "met", "least_change_taken_as_resolved": "12%"}, "Young's modulus": {"bar": "missed, with an error in a change of 21% (23% among films), against a bar of 11% and 64% for predicting no change", "least_change_taken_as_resolved": "26%"}, "refractive index": {"bar": "missed, with an error in a change of 4.1% among films, against a bar of 3.5% and 19% for predicting no change", "least_change_taken_as_resolved": "7%"}, "dielectric constant κ": {"bar": "missed, with an error in a change of 37% (45% among films), against a bar of 15% and 90% for predicting no change", "least_change_taken_as_resolved": "57%"}, "Tauc gap": {"bar": "missed, with an error in a change of 23%, against a bar of 9% and 39% for predicting no change", "least_change_taken_as_resolved": "26%"}, "mean bond length": {"bar": "missed, with an error in a change of 2.7% among films, against a bar of 2% and 22% for predicting no change", "least_change_taken_as_resolved": "4%"}, "mean coordination number": {"bar": "missed, with an error in a change of 13% (15% among films), against a bar of 10% and 69% for predicting no change", "least_change_taken_as_resolved": "17%"}}}, "atoms_in_the_cell": {"Al": 16, "Ba": 10, "O": 60, "Si": 13}, "density_g_per_cm3": 3.337, "youngs_modulus_gpa": 57.973, "mean_coordination": 5.0, "mean_bond_length_angstrom": 2.172, "formation_energy_ev_per_atom": -3.197, "static_dielectric_constant": 8.382, "refractive_index": 1.595, "tauc_gap_ev": 5.892, "bulk_modulus_gpa": 44.867, "shear_modulus_gpa": 22.564, "electronic_dielectric_constant": 2.503, "hse06_gap_between_levels_at_gamma_ev": 4.833, "failures": [], "structure_from_the_learned_potential": {"cubic_cell_side_angstrom": 11.628, "positions_angstrom": {"Al": [[4.375, 3.776, 7.368], [3.049, 7.56, 4.921], [7.328, 2.748, 6.603], [10.851, 8.081, 0.531], [5.614, 9.271, 4.883], [0.438, 7.661, 5.525], [2.754, 5.419, 9.123], [9.75, 3.184, 8.964], [8.144, 7.414, 3.61], [1.678, 7.54, 2.214], [10.223, 6.051, 7.464], [10.331, 2.551, 6.127], [4.806, 9.766, 8.17], [6.012, 5.039, 8.822], [3.802, 5.998, 0.311], [6.523, 0.742, 4.069]], "Ba": [[7.907, 10.179, 1.749], [5.54, 5.171, 3.714], [3.539, 2.338, 10.824], [7.805, 8.339, 7.185], [1.168, 11.454, 6.473], [3.505, 11.194, 2.669], [7.774, 0.005, 9.263], [11.225, 0.471, 10.604], [1.44, 4.45, 4.994], [11.496, 5.36, 10.925]], "O": [[3.744, 3.282, 5.824], [10.365, 0.853, 5.733], [4.019, 8.819, 4.282], [7.08, 0.224, 0.062], [6.208, 4.008, 7.402], [7.5, 3.822, 5.188], [11.014, 9.046, 5.469], [7.806, 1.161, 5.23], [2.686, 5.083, 10.85], [5.498, 9.498, 6.613], [8.598, 10.803, 6.916], [9.586, 8.406, 3.329], [5.943, 4.053, 10.247], [3.096, 6.679, 1.729], [10.809, 9.79, 0.949], [11.503, 10.426, 3.349], [8.859, 5.841, 6.367], [10.149, 3.882, 5.008], [9.112, 10.678, 4.336], [0.619, 9.171, 8.301], [1.587, 1.265, 8.667], [5.905, 9.014, 9.294], [3.978, 0.68, 6.424], [6.707, 6.585, 9.082], [3.194, 9.224, 8.382], [0.284, 6.984, 1.361], [10.105, 7.645, 8.218], [4.973, 4.782, 0.953], [4.681, 7.018, 10.787], [11.525, 3.009, 9.464], [7.256, 7.397, 2.096], [6.416, 1.404, 7.322], [9.023, 2.741, 7.327], [5.098, 1.745, 4.251], [1.885, 6.853, 8.727], [1.427, 7.365, 4.032], [3.606, 5.957, 5.072], [6.799, 2.877, 0.776], [4.794, 1.154, 1.045], [4.274, 2.361, 8.413], [0.313, 2.73, 6.832], [9.979, 4.922, 8.78], [7.104, 7.989, 11.281], [8.506, 5.73, 3.796], [1.025, 0.103, 1.219], [9.19, 1.966, 10.016], [1.986, 8.151, 6.354], [6.01, 10.703, 3.944], [2.071, 3.986, 8.303], [7.138, 0.991, 2.476], [7.494, 5.376, 0.339], [10.038, 10.07, 9.475], [11.376, 7.978, 10.487], [11.578, 6.207, 6.312], [4.896, 11.434, 8.746], [9.389, 7.151, 0.519], [4.296, 5.263, 8.328], [1.706, 9.291, 1.895], [6.933, 8.061, 4.688], [2.422, 1.352, 4.478]], "Si": [[7.824, 6.927, 0.661], [4.911, 1.037, 7.736], [8.787, 4.816, 5.091], [0.471, 10.361, 1.804], [3.785, 1.768, 5.186], [10.323, 9.604, 4.119], [1.022, 2.731, 8.323], [1.975, 8.289, 8.031], [6.004, 7.646, 10.123], [10.862, 8.744, 9.147], [6.315, 4.273, 0.167], [8.936, 0.039, 5.653], [6.415, 1.302, 1.046]]}}, "structure_relaxed_by_dft": {"cubic_cell_side_angstrom": 11.591, "positions_angstrom": {"Al": [[4.376, 3.818, 7.282], [3.05, 7.544, 4.944], [7.308, 2.733, 6.553], [10.831, 8.076, 0.542], [5.593, 9.244, 4.872], [0.434, 7.635, 5.527], [2.748, 5.406, 9.101], [9.701, 3.16, 8.939], [8.113, 7.383, 3.599], [1.694, 7.499, 2.233], [10.164, 6.025, 7.45], [10.308, 2.519, 6.103], [4.749, 9.774, 8.157], [6.008, 5.009, 8.789], [3.793, 5.94, 0.33], [6.53, 0.735, 4.048]], "Ba": [[7.88, 10.134, 1.723], [5.507, 5.146, 3.697], [3.519, 2.272, 10.752], [7.722, 8.278, 7.186], [1.198, 11.391, 6.409], [3.551, 11.152, 2.614], [7.713, 11.589, 9.221], [11.201, 0.444, 10.571], [1.432, 4.446, 5.003], [11.459, 5.345, 10.887]], "O": [[3.736, 3.28, 5.755], [10.344, 0.814, 5.754], [4.0, 8.8, 4.259], [7.042, 0.206, 0.051], [6.206, 4.013, 7.343], [7.477, 3.793, 5.127], [10.975, 9.017, 5.456], [7.799, 1.163, 5.216], [2.689, 5.033, 10.824], [5.426, 9.488, 6.596], [8.533, 10.722, 6.878], [9.55, 8.384, 3.307], [5.942, 3.994, 10.197], [3.092, 6.586, 1.773], [10.816, 9.788, 0.949], [11.496, 10.404, 3.352], [8.819, 5.807, 6.334], [10.13, 3.849, 4.983], [9.092, 10.662, 4.294], [0.56, 9.149, 8.269], [1.611, 1.252, 8.649], [5.833, 8.991, 9.268], [3.934, 0.685, 6.386], [6.678, 6.562, 9.085], [3.126, 9.277, 8.39], [0.296, 6.972, 1.365], [10.024, 7.611, 8.206], [4.989, 4.745, 0.948], [4.648, 7.003, 10.795], [11.473, 2.969, 9.431], [7.2, 7.355, 2.098], [6.374, 1.405, 7.264], [8.994, 2.724, 7.295], [5.097, 1.721, 4.215], [1.892, 6.857, 8.732], [1.433, 7.326, 4.046], [3.623, 5.95, 5.148], [6.874, 2.881, 0.779], [4.807, 1.221, 1.046], [4.245, 2.409, 8.336], [0.322, 2.7, 6.806], [9.93, 4.896, 8.763], [7.068, 8.0, 11.256], [8.517, 5.709, 3.754], [1.093, 0.116, 1.225], [9.133, 1.944, 9.991], [1.976, 8.145, 6.353], [6.024, 10.657, 3.928], [2.034, 3.998, 8.274], [7.157, 0.987, 2.464], [7.487, 5.378, 0.286], [9.945, 10.032, 9.481], [11.334, 7.953, 10.457], [11.539, 6.188, 6.327], [4.847, 11.443, 8.734], [9.353, 7.181, 0.539], [4.292, 5.258, 8.307], [1.736, 9.25, 1.916], [6.902, 8.022, 4.689], [2.413, 1.342, 4.404]], "Si": [[7.793, 6.922, 0.657], [4.868, 1.062, 7.695], [8.768, 4.786, 5.05], [0.517, 10.341, 1.814], [3.769, 1.761, 5.129], [10.298, 9.579, 4.098], [1.023, 2.712, 8.298], [1.941, 8.294, 8.03], [5.962, 7.631, 10.109], [10.78, 8.716, 9.129], [6.328, 4.245, 0.15], [8.909, 0.018, 5.637], [6.433, 1.32, 1.039]]}}, "run_times": ["melt and quench on the learned potential PET-MAD-S 1.6 (with VASP's single points, to correct its pressure), 6 runs (96 to 99 atoms): 7,334 to 8,223 s each on 4 vCPUs (AMD EPYC).", "r²SCAN+rVV10 relaxation in VASP, 6 runs (96 to 99 atoms): 378 to 1,042 s each on 16 vCPUs (AMD EPYC).", "r²SCAN response to a field in VASP, 4 runs (96 to 99 atoms): 1,078 to 1,795 s each on 16 vCPUs (AMD EPYC, Intel Xeon).", "r²SCAN+rVV10 force constants in VASP, 4 runs (96 to 99 atoms): 557 to 818 s each on 16 vCPUs (AMD EPYC).", "r²SCAN+rVV10 elastic constants in VASP, 6 runs (96 to 99 atoms): 843 to 1,410 s each on 16 vCPUs (AMD EPYC, Intel Xeon).", "HSE06 levels in VASP, 4 runs (96 to 99 atoms): 172 to 300 s each on 16 vCPUs (AMD EPYC).", "r²SCAN optical spectrum in VASP, 4 runs (96 to 99 atoms): 605 to 1,275 s each on 16 vCPUs (AMD EPYC).", "r²SCAN response to a field in VASP (again, by damped steps, as the Born charges had missed their sum rule) (96 atoms): 2,307 s on 16 vCPUs (AMD EPYC)."]}